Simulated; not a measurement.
{"material": "amorphous Si₄₃La₂₄Nb₁₉Al₁₄ oxide", "nominal_atomic_percent": {"Al": 4.82, "La": 8.26, "Nb": 6.54, "O": 65.58, "Si": 14.8}, "how_its_cells_were_made": "The learned potential PET-MAD-S 1.6 cooled 6 melts of about 102 atoms (starting temperature 3700 to 4100 K) at 82 to 89 K/ps, with its pressure corrected to DFT's, to 45% of their starting temperature, and then to 300 K in a few ps. VASP, in r²SCAN+rVV10 without spin, then relaxed each glass's atoms and volume at 0 K. Springs kept the hot anions from pairing. So fast a quench leaves more disorder than a real glass has, and the composition may really crystallise or unmix.", "cell": "Number 6 of 6. One cell's values scatter about the glass's.", "atoms_in_the_cell": {"Al": 5, "La": 8, "Nb": 7, "O": 67, "Si": 15}, "structure": {"method": "A learned potential's quench, last relaxed in r²SCAN+rVV10 by our DFT code.", "cubic_cell_side_angstrom": 11.092, "positions_angstrom": {"Al": [[0.11, 8.1, 4.39], [1.85, 7.51, 10.09], [10.67, 10.98, 1.98], [8.12, 7.3, 3.29], [3.86, 10.22, 1.36]], "La": [[5.9, 9.57, 5.19], [1.9, 2.91, 4.56], [9.25, 5.91, 10.0], [0.06, 9.97, 8.86], [5.45, 4.94, 3.2], [2.86, 7.2, 6.39], [3.44, 2.52, 8.92], [8.32, 2.07, 0.1]], "Nb": [[4.15, 9.43, 9.04], [2.99, 0.01, 6.56], [7.37, 10.76, 8.19], [10.72, 1.64, 6.61], [9.77, 4.91, 2.69], [5.7, 4.16, 10.71], [10.95, 7.84, 1.51]], "O": [[1.22, 7.18, 2.92], [1.16, 11.06, 6.91], [10.77, 5.28, 7.75], [3.29, 1.8, 6.42], [2.46, 5.33, 7.71], [7.75, 2.36, 4.15], [8.31, 10.95, 4.88], [7.53, 10.35, 0.64], [0.2, 2.38, 0.23], [0.69, 8.47, 11.06], [5.53, 2.46, 10.1], [2.41, 1.38, 10.58], [8.77, 9.59, 9.46], [9.17, 8.19, 0.63], [9.57, 4.28, 4.51], [1.69, 8.87, 4.87], [3.6, 4.45, 10.74], [9.5, 10.95, 7.18], [9.87, 7.14, 3.41], [2.55, 2.75, 1.76], [0.01, 1.32, 4.87], [7.34, 6.83, 9.28], [5.32, 9.4, 1.82], [10.08, 10.68, 0.29], [3.1, 5.46, 2.12], [4.07, 9.38, 6.9], [0.34, 6.84, 5.73], [4.18, 2.9, 3.69], [9.34, 3.46, 1.81], [4.13, 8.17, 4.39], [7.2, 4.51, 5.52], [5.51, 5.0, 8.98], [7.52, 4.32, 11.01], [4.23, 0.79, 1.75], [9.27, 0.8, 2.54], [5.29, 5.8, 0.95], [3.54, 0.13, 8.44], [10.09, 9.05, 5.33], [7.75, 9.21, 6.68], [3.55, 10.7, 4.68], [2.71, 9.5, 2.43], [6.11, 6.47, 6.93], [9.03, 2.62, 6.47], [10.95, 1.39, 8.79], [10.86, 9.35, 2.68], [1.1, 0.67, 1.88], [6.75, 0.25, 2.95], [3.08, 7.11, 0.09], [6.25, 0.26, 6.88], [7.92, 5.68, 2.58], [10.51, 6.0, 1.12], [5.35, 3.24, 1.54], [7.87, 1.11, 9.17], [2.21, 8.54, 8.71], [0.9, 6.09, 9.78], [7.59, 8.9, 2.93], [1.2, 3.6, 9.21], [4.71, 7.53, 8.78], [5.98, 9.9, 9.18], [0.84, 2.98, 6.66], [3.62, 9.8, 10.76], [2.73, 5.45, 4.59], [9.68, 3.53, 9.77], [7.02, 7.02, 4.66], [8.83, 6.36, 6.53], [0.71, 4.63, 3.12], [10.44, 7.83, 8.08]], "Si": [[8.84, 9.66, 11.04], [1.12, 5.09, 8.53], [1.91, 5.73, 3.21], [1.62, 1.76, 0.82], [4.12, 2.31, 2.16], [8.41, 3.41, 5.22], [3.68, 5.75, 0.61], [9.01, 9.96, 5.97], [5.95, 6.52, 8.58], [8.11, 0.86, 3.64], [6.77, 9.96, 2.03], [10.38, 6.69, 6.95], [11.05, 2.7, 9.73], [2.99, 9.27, 3.97], [7.36, 6.11, 5.96]]}}, "density": {"method": "The volume that VASP's r²SCAN+rVV10 gave after the learned potential's quench.", "known_error": "It was 4% from the measured density (root mean square) in 45 oxide glasses and dense films.", "g_per_cm3": 4.12}, "thermal_conductivity": {"method": "Calculated by the harmonic theory of Allen and Feldman, in r²SCAN+rVV10 without spin, by our plane-wave PAW DFT code. That relaxed the cell's atoms again at its volume, to 0.003 eV/Å, and found its force constants by perturbation theory, at 500 eV and Γ. They were interpolated to 4×4×4 wavevectors, with the long-ranged forces of the Born charges. A mode's diffusivity sums its couplings to the others by the heat flux, and we gave that sum's delta function a Gaussian's standard deviation of 1.2 meV, which is four spacings of the lower half of the modes. The modes have Bose–Einstein statistics, and the structure is frozen at every temperature. Anharmonicity, the long free paths of sound waves, any electrons' heat and a film's interfaces are left out.", "known_error": "It usually reads low, and it failed its check on films. For about 55 bulk oxide glasses at room temperature, it gave a median 0.8 of the measured value, and 0.65 to 1.1 for eight in ten. About a quarter of those were measured as diffusivities, which we multiplied by our own heat capacities. For 19 oxide and nitride films the median was 0.8 too, but that range was 0.5 to 1.6, and it predicted the changes between one laboratory's films no better than assuming none. In–Zn and In–Ga–Zn oxides read 0.45 to 0.75, and no oxide of Hf or Zr could be checked. Other temperatures are nearly unchecked, and the cold values can be much lower still, as Si₃N₄'s was at 100 K.", "at_300_k_w_per_m_k": 0.67, "along_x_y_and_z_at_300_k_w_per_m_k": [0.666, 0.666, 0.679], "by_temperature_w_per_m_k": {"100 K": 0.339, "150 K": 0.467, "200 K": 0.557, "250 K": 0.622, "300 K": 0.67, "400 K": 0.734, "500 K": 0.773, "600 K": 0.797}}, "dielectric_response": {"method": "Perturbation theory in r²SCAN+rVV10 by our DFT code, on a shifted 2×2×2 mesh, with the ions' part from the harmonic modes at Γ. One soft mode can dominate that part in a cell.", "known_error": "These weren't themselves checked against measurements. In 356 oxide cells both constants were a median 2% above those of a method in VASP, whose static constant erred by about 25% against measured oxides. That one was 1.6 to 1.8 times too high for five of nine films with much La or Zr, and only 0.4 to 0.6 of the four highest measured constants, those of Nb₂O₅, SrTa₂O₆, LaLuO₃ and a bismuth borate.", "electronic_dielectric_constant": 3.29, "static_dielectric_constant": 14.2, "mean_born_charges_e": {"Al": 2.96, "La": 4.14, "Nb": 5.13, "O": -1.99, "Si": 3.28}}, "run_times": ["r²SCAN+rVV10 relaxation, perturbation theory with a field and Allen–Feldman sums in our DFT code (102 atoms): 461 s on 16 vCPUs (AMD EPYC)."]}